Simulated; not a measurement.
{"formula": "Na3Ag5F8", "space_group": "R-3m", "property": "electric field gradients and quadrupole couplings", "method": {"name": "r²SCAN", "program": "dft", "known_error": "In our tests on 74 crystals, 83 quadrupole couplings of various elements lay typically 10% from the measured ones, and within 25% four times in five, though small ones can be far off."}, "notes": ["The gradients are for atoms at rest. Vzz is the tensor's principal value of largest size. A coupling is the size of eQVzz/h, for the isotope's tabulated quadrupole moment Q (Stone, IAEA, INDC(NDS)-0833, 2021). A site's number counts its element's sites in the structure's order.", "The remaining notes are on the crystal's structure and ground state.", "r²SCAN puts Cu's and Ag's filled d levels too high, so such a compound's gap is typically 1 to 2 eV too narrow, and can close."], "structure": {"cell": {"a": 6.643, "c": 17.372}, "sites": [["Na", "9d", 0.5, 0, 0.5], ["Ag", "3a", 0, 0, 0], ["Ag", "3b", 0, 0, 0.5], ["Ag", "9e", 0.5, 0, 0], ["F", "6c", 0, 0, 0.2419], ["F", "18h", 0.1593, 0.8407, 0.0907]], "relaxed_in": "r²SCAN", "starting_structure": "a calculated one from the Alexandria database"}, "values": {"sites": {"Na": {"Vzz_1e21_V_per_m2": -0.27, "asymmetry": 0.34, "Vzz_axis": "at 45° to its shortest bond (to F)", "isotope": "23Na", "quadrupole_coupling_size_MHz": 0.672, "highest_NQR_line_MHz": 0.342}, "Ag1": {"Vzz_1e21_V_per_m2": -4.39, "asymmetry": 0.0}, "Ag2": {"Vzz_1e21_V_per_m2": 1.23, "asymmetry": 0.0}, "Ag3": {"Vzz_1e21_V_per_m2": -2.81, "asymmetry": 0.48}, "F1": {"Vzz_1e21_V_per_m2": 1.17, "asymmetry": 0.0}, "F2": {"Vzz_1e21_V_per_m2": 2.33, "asymmetry": 0.41}}}, "ground_state": {"method": "r²SCAN", "program": "dft", "energy_above_hull_meV_per_atom": 20, "magnetic_order": "none"}, "run_times": {"this_property": ["r²SCAN single point with electric field gradients (16 atoms, 6×6×6 k-mesh): 14 s on 4 vCPUs (Intel Xeon)."]}}